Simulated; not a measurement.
{"material": "amorphous Zn₄₀Ga₃₆Al₂₄ oxide", "family": "amorphous oxide semiconductors", "design": {"base": "Zn", "second": "Ga", "second_percent": 36, "third": "Al", "third_percent": 24, "fourth": null, "fourth_percent": 0}, "nominal_atomic_percent": {"Al": 10.43, "Ga": 15.65, "O": 56.52, "Zn": 17.39}, "method": "The learned potential PET-MAD-S 1.6 cooled 6 melts of about 100 atoms (starting temperature 2900 to 3600 K) at 64 to 78 K/ps, with its pressure corrected to DFT's, to 45% of their starting temperature, and then to 300 K in a few ps. r²SCAN+rVV10 then relaxed each glass's atoms and volume at 0 K. Springs kept the hot anions from pairing. So fast a quench leaves more disorder than a real glass has, and the composition may really crystallise or unmix. VASP then calculated the cells in r²SCAN+rVV10 at one k-point, without spin. A cell counts as relaxed if no force is over 0.15 eV/Å. A learned potential proposes how the ions follow a strain or a field, and directions in which it slides are pinned. That can leave one cell's modulus a fifth too high. The moduli are Voigt's averages, an upper bound. Neighbours are counted within 1.32 times the cation's usual distance to its three nearest anions, and their means are over the cations. The mean bond length averages each kind of bond's median. The formation energy is from the elements' crystals and molecules, whose runs had their own cutoff and k-meshes, with no correction. The electrons' responses are plain r²SCAN's. The spectrum is of independent electrons on a finer mesh, with the empty bands raised by HSE06's shift. Tauc's line is fitted where α is 30,000 to 200,000 per cm, and no gap is given where it ends well below the cells' lowest transitions. The index is at 633 nm, from ε∞ in a finite field, with that spectrum's dispersion.", "check_against_measurements": {"summary": "Against measurements on dense films and bulk glasses of oxides and oxynitrides, this method's mean error, and its root-mean-square error in a change, were: density 1% low and 5% (45 cases); Young's modulus 18% low and 21% (29 cases); index 1% high and 3% (34 cases); dielectric constant κ 3% low and 37% (76 cases); Tauc gap 13% low and 23% (31 cases, and 1 with no value). Over amorphous materials of all sorts, they were 1% high and 2% for 50 bond lengths, and 1% high and 13% for 53 coordination numbers. No formation energy or thermal conductivity was compared.", "properties": {"density": {"bar": "met", "least_change_taken_as_resolved": "12%"}, "Young's modulus": {"bar": "missed, with an error in a change of 21% (23% among films), against a bar of 11% and 64% for predicting no change", "least_change_taken_as_resolved": "26%"}, "refractive index": {"bar": "missed, with an error in a change of 4.1% among films, against a bar of 3.5% and 19% for predicting no change", "least_change_taken_as_resolved": "7%"}, "dielectric constant κ": {"bar": "missed, with an error in a change of 37% (45% among films), against a bar of 15% and 90% for predicting no change", "least_change_taken_as_resolved": "57%"}, "mean bond length": {"bar": "missed, with an error in a change of 2.7% among films, against a bar of 2% and 22% for predicting no change", "least_change_taken_as_resolved": "4%"}, "mean coordination number": {"bar": "missed, with an error in a change of 13% (15% among films), against a bar of 10% and 69% for predicting no change", "least_change_taken_as_resolved": "17%"}}}, "density_g_per_cm3": {"mean": 4.808, "standard_error": 0.074, "cells": 6}, "youngs_modulus_gpa": {"mean": 111.756, "standard_error": 3.591, "cells": 6}, "refractive_index": {"mean": 1.859, "standard_error": 0.012, "cells": 4}, "static_dielectric_constant": {"mean": 10.918, "standard_error": 0.578, "cells": 4}, "mean_coordination": {"mean": 4.377, "standard_error": 0.053, "cells": 6}, "mean_bond_length_angstrom": {"mean": 1.902, "standard_error": 0.004, "cells": 6}, "formation_energy_ev_per_atom": {"mean": -2.157, "standard_error": 0.005, "cells": 6}, "reuss_lower_bound_on_youngs_modulus_gpa": 106.014, "neighbours": {"Al": {"O": {"number": 4.355, "median_distance_angstrom": 1.786}}, "Ga": {"O": {"number": 4.362, "median_distance_angstrom": 1.871}}, "O": {"Al": {"number": 0.799, "median_distance_angstrom": 1.786}, "Ga": {"number": 1.213, "median_distance_angstrom": 1.871}, "Zn": {"number": 1.355, "median_distance_angstrom": 1.998}}, "Zn": {"O": {"number": 4.404, "median_distance_angstrom": 1.998}}}, "notes_on_the_results": {"remarks": ["HSE06's highest filled and lowest empty levels at Γ, which may be a defect's, lie 2.97, 3.37, 3.44, 3.51 eV apart in the cells. It puts the six levels on each side of the gap 1.30 eV further apart, on average, than r²SCAN does.", "No Tauc gap is given, since the fitted line ends below the cells' lowest transitions.", "The cells' own indices are 1.893, 1.837, 1.855, 1.852, and those cells' mean density is 4.801 g/cm³."]}, "run_times": ["melt and quench on the learned potential PET-MAD-S 1.6 (with VASP's single points, to correct its pressure), 6 runs (99 to 101 atoms): 2,902 to 4,891 s each on 16 vCPUs (AMD EPYC, Intel Xeon).", "r²SCAN+rVV10 relaxation in VASP, 6 runs (99 to 101 atoms): 536 to 1,684 s each on 16 vCPUs (AMD EPYC, Intel Xeon).", "r²SCAN response to a field in VASP, 4 runs (99 to 101 atoms): 1,951 to 2,437 s each on 16 vCPUs (AMD EPYC).", "r²SCAN+rVV10 force constants in VASP, 4 runs (99 to 101 atoms): 1,089 to 1,600 s each on 16 vCPUs (AMD EPYC, Intel Xeon).", "r²SCAN+rVV10 elastic constants in VASP, 6 runs (99 to 101 atoms): 1,685 to 3,223 s each on 16 vCPUs (AMD EPYC, Intel Xeon).", "HSE06 levels in VASP, 4 runs (99 to 101 atoms): 238 to 378 s each on 16 vCPUs (AMD EPYC).", "r²SCAN optical spectrum in VASP, 4 runs (99 to 101 atoms): 1,445 to 2,425 s each on 16 vCPUs (AMD EPYC)."]}